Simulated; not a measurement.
{"formula": "Ba3Ta2N5F2", "space_group": "I4/mmm", "property": "plasma frequency and Fermi velocity", "method": {"name": "r²SCAN", "program": "The DFT code and BoltzTraP2 26.3.1", "known_error": "In our tests on 28 metals, its plasma frequencies missed the measured ones by 13% in the median and were mostly too high, most of all in the magnets Fe and FeSn, at 1.7 and 2.6 times the measured."}, "notes": ["BoltzTraP2 interpolated the bands from 273 irreducible k-points. The sums over the Fermi surface are at 300 K, without spin–orbit coupling. The plasma frequency is Drude's, unscreened. All electrons are taken to have one mean free path λ, which isn't calculated. Correlations that make electrons heavier are left out.", "These are the figures of the magnetic order that is given, and can change much with that order."], "caution": "Some of these results are doubtful; see the notes after them.", "structure": {"cell": {"a": 4.037, "c": 23.846}, "sites": [["Ba", "2a", 0, 0, 0], ["Ba", "4e", 0, 0, 0.1786], ["Ta", "4e", 0, 0, 0.4181], ["N", "2b", 0, 0, 0.5], ["N", "8g", 0, 0.5, 0.0987], ["F", "4e", 0, 0, 0.2933]], "relaxed_in": "r²SCAN", "starting_structure": "a calculated one from the Alexandria database"}, "values": {"plasma_frequency_eV": 2.16, "rms_fermi_velocity_1e5_m_per_s": 3.98, "resistivity_times_mean_free_path_1e-16_ohm_m2": 46.5, "lowest_plasma_frequency_eV": 0.06, "highest_plasma_frequency_eV": 2.64, "resistivity_times_mean_free_path_along_best_axis_1e-16_ohm_m2": 31.0, "resistivity_times_mean_free_path_along_worst_axis_1e-16_ohm_m2": null, "spin_polarisation_of_current_percent": -21}, "ground_state": {"method": "r²SCAN", "program": "dft", "energy_above_hull_meV_per_atom": 66, "magnetic_order": "ferromagnetic", "kind_of_order_is_decided_in_this_method": false}, "notes_on_the_results": {"notes": ["The plasma frequency is 2.64 eV in the ab plane and 0.06 along c, with a root mean square of 2.16.", "The resistivity times λ is 31.0 × 10⁻¹⁶ Ω m² in the ab plane and 27000 along c, with a harmonic mean of 46.5. A product of over 999 isn't given as a value, since it is only rough, and the k-mesh's noise can make it far too low.", "The mean plasma frequency is 1.36 eV for the majority spin and 1.67 eV for the minority spin, which add in squares. In these sums the two spins have 0.05 and 0.13 states per eV and atom, with root-mean-square velocities of 4.58 and 3.70 × 10⁵ m/s. With one relaxation time, the current's spin polarisation is 21%, in favour of the minority spin.", "A plasma frequency under 0.2 eV may be mostly the k-mesh's noise.", "The remaining notes are on the crystal's structure and ground state.", "The magnetic order is undecided, since the lowest states are too close to rank with confidence. DFT often gives a metal weak moments that the real one lacks, so this one's may not be real."]}, "run_times": {"this_property": ["r²SCAN single point with band energies, 5 runs (12 atoms, 576 k-points, spin-polarised): from 18 s (bands at 51 k-points) to 30 s (bands at 320 k-points) on 16 vCPUs, summing to 1.9 min.", "BoltzTraP2, band interpolation and Boltzmann transport, 3 runs (12 atoms, 6 bands): from 3 s (106 irreducible k-points) to 4 s (273 irreducible k-points) on 4 vCPUs (AMD EPYC), summing to 11 s.", "Together these used 32 vCPU-minutes."]}}